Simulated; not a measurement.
{"formula": "Ni17S18", "space_group": "R-3m", "property": "band gap", "method": {"name": "HSE06, without phonons or spin–orbit coupling", "program": "dft", "known_error": "In our tests HSE06 left no gap in two magnets that are measured to have one of about 1 eV or more."}, "notes": ["The calculation keeps the crystal's symmetry, so it could miss a gap that needs orbitals or charges to order, or atoms to pair.", "The remaining notes are on the crystal's structure and ground state.", "Without a U, r²SCAN can turn an insulating sulfide or selenide with moments into a metal, as r²SCAN did GaV₄S₈ in our tests, though most such metals had no gap in HSE06 either.", "r²SCAN can give a metal moments that are too large, or that the real one lacks, and can choose the wrong order."], "structure": {"cell": {"a": 10.344, "c": 16.072}, "sites": [["Ni", "3a", 0, 0, 0], ["Ni", "6c", 0, 0, 0.172], ["Ni", "6c", 0, 0, 0.3455], ["Ni", "18f", 0.3293, 0, 0], ["Ni", "18g", 0.3275, 0, 0.5], ["S", "18h", 0.1095, 0.8905, 0.914], ["S", "18h", 0.1116, 0.8884, 0.2524], ["S", "18h", 0.1133, 0.8867, 0.5857]], "relaxed_in": "r²SCAN", "starting_structure": "a calculated one from the Materials Project"}, "values": {"band_gap_eV": 0.0}, "ground_state": {"method": "r²SCAN", "program": "dft", "energy_above_hull_meV_per_atom": 22, "band_gap_eV": 0.0, "magnetic_order": "ferrimagnetic"}, "notes_on_the_results": {"notes": ["It isn't counted as a half-metal in HSE06: the minority spin has a gap of 1.95 eV, but the Fermi level lies at or beyond its lower edge.", "The remaining notes are on the crystal's structure and ground state.", "The ground state's Fermi level lies about 0.3 eV below a gap of about 0.4 eV, with 2 holes between them for every 35 atoms."]}, "run_times": {"this_property": ["HSE06 single point with band energies, 2 runs (35 atoms, 32 k-points, bands at 7 k-points, spin-polarised): 2.2 to 2.5 min each on 32 vCPUs (AMD EPYC).", "PBEsol+U single point, 6 runs (35 atoms, 9 k-points, spin-polarised): 21 to 71 s each on 4 vCPUs (AMD EPYC), summing to 5.4 min.", "PBEsol+U search for the lowest filling of the orbitals (35 atoms, 9 k-points, spin-polarised, light settings): 51 s on 4 vCPUs (AMD EPYC).", "Together these used 3.0 vCPU-hours."]}}